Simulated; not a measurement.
{"formula": "Fr3CoF7", "space_group": "Pbam", "property": "relaxed structure and formation energy", "method": {"name": "r²SCAN+U (U = 2.3 eV on Co)", "program": "dft", "known_error": "On oxides and halides with a U in our tests, it missed measured formation enthalpies by 0.03 eV per atom and volumes by 1% on average."}, "notes": ["DFT took every step of the relaxation. No distortion of lower symmetry was looked for, except any that an order of spins or orbitals brings, so the crystal may be unstable against one.", "The values with spin–orbit coupling rest on a further run, with no atom moved and the spins started along c. All the others leave it out.", "The hull is built from a list of measured and predicted phases of these elements, in the same method. Most of those were relaxed by a learned potential and then loosely by DFT, which in a few left the potential's cell as it was.", "The energies of the metals with a U, and of O₂, F₂ and Cl₂, each have a shift that is fitted to measured formation enthalpies.", "In our tests on fluorides of Cr and Co, the method favoured the metal's higher valence by about 0.2 eV per metal atom, which bears on the energy above the hull.", "A label such as Fr1 counts that element's sites, in the structure's order.", "The formation energy is relative to bcc Fr (a calculated form, as the solid has never been made), Co's fitted energy and F₂'s fitted energy.", "Our list of phases has no other structure of this formula, so none was compared.", "Nearly all the compounds of Fr from which the hull is built are copies of like elements' compounds, so a missing competing phase is likelier than usual.", "Francium has no stable isotope, so this crystal is radioactive.", "In our tests on five chlorides and bromides, the gap in r²SCAN with a U was up to 1.5 eV too narrow. We have tested no fluoride, whose gap may be several eV too narrow.", "r²SCAN+U can choose the wrong magnetic order, or give one to a crystal that really has none.", "With a U, an order of the d orbitals can distort a crystal far more than it really does."], "caution": "Some of these results are doubtful; see the notes after them.", "structure": {"cell": {"a": 8.436, "b": 8.469, "c": 6.362}, "sites": [["Fr", "2a", 0, 0, 0], ["Fr", "4h", 0.1917, 0.3077, 0.5], ["Co", "2c", 0, 0.5, 0], ["F", "2b", 0, 0, 0.5], ["F", "4g", 0.1492, 0.3499, 0], ["F", "8i", 0.1074, 0.6035, 0.2006]], "relaxed_in": "r²SCAN+U (U = 2.3 eV on Co)", "before_relaxation": {"source": "a guess, made by putting other elements into another crystal's structure, with its cell estimated from like compounds, by learned potentials and a fit to DFT's volumes", "space_group": "P4/mbm", "cell": {"a": 8.472, "c": 6.29}, "sites": [["Fr", "2a", 0, 0, 0], ["Fr", "4h", 0.1866, 0.6866, 0.5], ["Co", "2d", 0, 0.5, 0], ["F", "2b", 0, 0, 0.5], ["F", "4g", 0.1517, 0.6517, 0], ["F", "8k", 0.3912, 0.8912, 0.2066]]}}, "values": {"formation_energy_eV_per_atom": -2.533, "energy_above_hull_meV_per_atom": 0, "band_gap_eV": 1.09, "gap_is_direct": true, "least_direct_gap_eV": 1.09, "density_g_per_cm3": 6.29, "volume_Å3_per_atom": 20.66, "magnetic_order": "ferromagnetic", "kind_of_order_is_decided_in_this_method": false, "net_moment_μB_per_formula_unit": 1.0, "formation_energy_with_spin_orbit_eV_per_atom": -2.534, "band_gap_with_spin_orbit_eV": 1.02, "dimensions_of_bonding": 3, "is_polar": false, "nearest_neighbours_Å": {"Co–F": 1.79, "Fr–F": 3.07}, "neighbours": {"Fr1": "14 F (6 at 3.18 to 3.22 and 8 at 3.66 to 3.70 Å)", "Fr2": "10 F at 3.07 to 3.25 Å", "Co": "6 F at 1.79 Å [CoF₆ octahedron]", "F1": "6 Fr (4 at 3.07 and 2 at 3.18 Å)", "F2": "1 Co at 1.79 Å and 4 Fr at 3.22 Å", "F3": "1 Co at 1.79 Å and 5 Fr (3 at 3.08 to 3.25 and 2 at 3.66 to 3.70 Å)"}, "shortest_distances_of_other_pairs_Å": {"Fr–Co": 3.92}, "lowest_mixture_of_other_formulas": [{"formula": "Fr2CoF6", "space_group": "Fm-3m", "share_of_atoms": 0.818, "formation_energy_eV_per_atom": -2.475, "structure_is_by_analogy": true}, {"formula": "FrF", "space_group": "Fm-3m", "share_of_atoms": 0.182, "formation_energy_eV_per_atom": -2.771, "structure_is_by_analogy": true}], "energy_above_that_mixture_meV_per_atom": -4}, "notes_on_the_results": {"notes": ["The lowest orders that were compared lie within 1 meV per magnetic atom of each other, so in this method the crystal would order only below about 10 K, if at all, unless other pairs of spins couple more strongly.", "The crystal's structure is within 0.1 Å of space group P4/mbm.", "The crystal's relaxation began in space group P4/mbm with 22 atoms in the primitive cell, and didn't keep that symmetry.", "The magnetic order is undecided, since the lowest states are too close to rank with confidence.", "Occupations of the d shells' natural orbitals, out of 1 for each spin, with U = 2.3 eV on Co: Co, majority 1.00 × 3, 0.46, 0.45 and minority 1.00 × 2, 0.37 × 2, 0.18.", "The electrons with a U may settle in several states, and this is the lowest that a search found in this cell. The orbitals with a U have less symmetry than the starting structure, and the atoms were free to follow.", "The band gap is direct, at Γ. Both edges of the gap belong to the minority spin. The conduction bands are as low at the zone-boundary point k = (0, 0, 0.5), to within 0.01 eV. Here k is in the reciprocal axes of the conventional cell."]}, "run_times": {"relaxation_and_ground_state": ["r²SCAN+U single point, 20 runs (22 atoms): from 70 s (24 k-points, spin-polarised, light settings) to 3.6 min (24 k-points, spin-polarised) on 4 vCPUs (Intel Xeon), summing to 42 min.", "r²SCAN+U single point, 12 runs (spin-polarised): from 17 s (22 atoms, 54 k-points, light settings) to 3.9 min (44 atoms, 54 k-points) on 16 vCPUs, summing to 12 min.", "r²SCAN+U search for the lowest filling of the orbitals, 4 runs (22 atoms, 8 k-points, spin-polarised, light settings): 1.8 to 39 min each on 4 vCPUs (Intel Xeon), summing to 79 min.", "r²SCAN+U relaxation, 6 runs (22 atoms, spin-polarised): from 69 s (96 k-points, 2 steps) to 5.9 min (54 k-points, 5 steps) on 16 vCPUs, summing to 18 min.", "r²SCAN+U single point with band energies, 7 runs (22 atoms, spin-polarised): from 43 s (108 k-points, bands at 17 k-points) to 91 s (108 k-points, bands at 22 k-points) on 16 vCPUs, summing to 6.8 min.", "r²SCAN+U+SOC single point with band energies (22 atoms, 3×3×3 k-mesh, bands at 13 k-points): 2.4 min on 16 vCPUs (AMD EPYC).", "Together these used 18 vCPU-hours."]}}